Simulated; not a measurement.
{"formula": "CaMn2Cl6", "space_group": "C2/m", "property": "magnetic ground state among collinear orders", "method": {"name": "r²SCAN+U+rVV10 (U = 1.7 eV on Mn)", "program": "dft", "known_error": "On oxides and halides with a U in our tests, it told rightly whether a magnet has a net moment or is an antiferromagnet in 158 of 184, missed measured ordered moments by 0.3 μB on average, and gave an order to 10 of 11 that really have none. Its competing phases and elements may have used any of our builds. Put on one zero, their energies agreed within 0.13 meV per atom in nine of ten, but about one magnetic run in fifty ended in another state."}, "notes": ["The moments are spins alone, and a site's is that within a sphere whose radius is about 0.4 of its atom's shortest bond.", "A label such as Cl1 counts that element's sites, in the structure's order.", "In our tests on five chlorides and bromides, the gap in r²SCAN with a U was up to 1.5 eV too narrow."], "caution": "Some of these results are doubtful; see the notes after them.", "values": {"magnetic_order": "ferromagnetic", "kind_of_order_is_decided_in_this_method": false, "net_moment_μB_per_formula_unit": 10.0, "magnetisation_T": 0.53, "site_moments_μB": {"Mn": 4.5, "Cl1": 0.05, "Cl2": 0.07}, "list_of_orders": [{"order": "spins opposed in none of the Mn–Mn pairs at 3.72 Å, all at 5.97 Å and none at 6.33 Å", "energy_meV_per_magnetic_atom": -0.3}, {"order": "spins opposed in none of the Mn–Mn pairs at 3.72 Å, all at 5.97 Å and all at 6.33 Å", "energy_meV_per_magnetic_atom": -0.3}, {"order": "parallel spins", "energy_meV_per_magnetic_atom": 0}, {"order": "spins opposed in all of the Mn–Mn pairs at 3.72 Å, none at 5.97 Å and all at 6.33 Å", "energy_meV_per_magnetic_atom": 1.8}]}, "structure": {"cell": {"a": 19.034, "b": 3.836, "c": 5.97, "beta": 89.86}, "sites": [["Ca", "2a", 0, 0, 0], ["Mn", "4i", 0.3337, 0, 0.5013], ["Cl", "4i", 0.1172, 0, 0.2647], ["Cl", "4i", 0.2209, 0, 0.7278], ["Cl", "4i", 0.442, 0, 0.2553]], "relaxed_in": "r²SCAN+U+rVV10 (U = 1.7 eV on Mn)", "starting_structure": "a calculated one from the Alexandria database"}, "ground_state": {"method": "r²SCAN+U+rVV10", "program": "dft", "energy_above_hull_meV_per_atom": 20}, "notes_on_the_results": {"notes": ["By their coarse meshes of k-points, the list's energies can be several meV off.", "The crystal's relaxation moved far from the starting structure.", "The magnetic order is undecided, since the lowest states are too close to rank with confidence. One of them has opposed spins and no net moment, and the values are for another.", "No state is clearly lower than this one, of those found from 30 collinear starts. The list's distances and energies, per Mn, are from rougher runs with fewer k-points, on one structure close to the final one. With the two compared states relaxed and with the full k-points, the best other state lies 0.4 meV per Mn lower. That is so slight that parallel spins are shown by convention. In the rougher runs, an opposed order at +1.8 meV per Mn has a gap in r²SCAN+U+rVV10 that is 0.18 eV wider than parallel spins'. With the full k-points, and relaxed, the order that promised the most (at −0.3 in the rougher runs) lies 0.4 meV per Mn below this state. The list leaves out further states, from +2.0 up.", "Parallel spins gain 332 meV per Mn by a distortion that changes the crystal's symmetry, to which an opposed order led, and the comparison allows for that."]}}